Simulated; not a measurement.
{"formula": "BaGa2Si2O8", "space_group": "C2/c", "property": "the electronic and static permittivities, Born charges and optical vibrations at Γ", "method": {"name": "the dielectric response, starting from the crystal as relaxed in HSE06+D3", "program": "our DFT code", "run_in": "HSE06+D3", "as_run": ["Our DFT code calculated the response to a field and the vibrations at Γ by perturbation theory in HSE06+D3, for the relaxed crystal. The force constants come from a coarser k-mesh than usual, and are corrected by the change that r²SCAN shows between the two."], "by_quantity": ["birefringence: HSE06+D3, of the electrons alone, at long wavelengths; in size", "refractive index: HSE06+D3, of the electrons alone, at long wavelengths"], "in_general": "Perturbation theory gives the electronic permittivity and, except in most magnets, the Born charges. Where it can't take the ground state's functional, another stands in. Harmonic vibrations give the ions' part. Against measurements, r²SCAN's electronic permittivity was typically 5% off (HSE06's 2%), at worst 31% high or 66% low, and the top frequency 3%. Across 120 crystals, r²SCAN's static permittivity was typically 4% off below 20, and 21% above. Our DFT code gives the electrons' response and force constants. A repeat uses VASP. Our own scripts take slopes where runs give only forces or Berry phases, impose symmetry and sum rules, find the modes, and apply Gonze and Lee's formulas."}, "notes": ["Our DFT code calculated the response to a field and the vibrations at Γ by perturbation theory in HSE06+D3, for the relaxed crystal. The force constants come from a coarser k-mesh than usual, and are corrected by the change that r²SCAN shows between the two."], "structure": {"cell": {"a": 13.419, "b": 13.188, "c": 8.669, "beta": 100.74}, "sites": [["Ba", "8f", 0.1849, 0.2501, 0.2125], ["Ga", "8f", 0.0764, 0.1238, 0.5316], ["Ga", "8f", 0.1303, 0.4339, 0.8839], ["Si", "8f", 0.0766, 0.3619, 0.5178], ["Si", "8f", 0.1447, 0.0709, 0.903], ["O", "8f", 0.0447, 0.3681, 0.9912], ["O", "8f", 0.0604, 0.1167, 0.9964], ["O", "8f", 0.1056, 0.2495, 0.4632], ["O", "8f", 0.1155, 0.4308, 0.3856], ["O", "8f", 0.1354, 0.0507, 0.3948], ["O", "8f", 0.1389, 0.3825, 0.6929], ["O", "8f", 0.1435, 0.1202, 0.7324], ["O", "8f", 0.2501, 0.1161, 0.0042]], "relaxed_in": "HSE06+D3", "starting_structure": "a measured one from the Crystallography Open Database"}, "values": {"electronic_permittivity": 2.62, "static_permittivity": 7.8, "refractive_index": 1.619, "birefringence": 0.019, "lowest_optical_vibration_at_Γ_in_cm⁻¹": 46, "highest_vibration_at_Γ_without_the_longitudinal_shift_in_cm⁻¹": 1100, "highest_vibration_at_Γ_with_the_longitudinal_shift_in_cm⁻¹": 1121}, "notes_on_the_results": {"notes": ["Electronic permittivity ε∞, with the ions held: 2.62 along b, and from 2.59 to 2.65 in the plane of a and c, with a mean of 2.62. Well below the gap and above the vibrations, the mean gives a refractive index of 1.619, and the birefringence is 0.019.", "Born charges in e, as means over directions, with their range over an element's sites: Ba +2.68, Ga +2.78 to +2.79, Si +3.10 to +3.14, O −1.91 to −1.71.", "Static permittivity, with the ions free and the cell held: 7.65 along b, and from 6.13 to 9.58 in the plane of a and c, with a mean of 7.79. Of the 5.16 that the ions add to the mean, 1.08 comes from the vibration at 62 cm⁻¹ (kinetic energy 54% Ba, 28% O and 13% Ga) and 0.57 from that at 101 cm⁻¹ (60% Ba, 23% O and 12% Ga). The lowest vibration that adds 0.1 or more is at 49 cm⁻¹ (56% Ba, 22% O and 15% Ga), and adds 0.19. The polar vibrations' mean frequency, weighted by what each adds and taken over inverse squares, is 99 cm⁻¹.", "Optical vibrations at Γ, without the longitudinal shift, run from 46 to 1100 cm⁻¹, and number 153. The lowest one's kinetic energy is 74% Ba and 18% O, and the highest one's 68% O and 32% Si. With the field that a long polar wave brings, the highest frequency in any direction is 1121 cm⁻¹."]}, "run_times": {"this_calculation": ["Our DFT code, HSE06+D3 DFPT Γ-point phonons with their ground state (52 atoms, 9 k-points): 22 min on 32 vCPUs (AMD EPYC).", "Our DFT code, r²SCAN DFPT Γ-point phonons with their ground state, 2 runs (52 atoms): 92 s (9 k-points) and 10 min (18 k-points) on 16 vCPUs.", "Our DFT code, HSE06 single point (52 atoms, 4 k-points): 25 s on 16 vCPUs (Intel Xeon).", "Our DFT code, HSE06 DFPT permittivity and Born charges with their ground state (52 atoms, 4 k-points): 9.7 min on 32 vCPUs (AMD EPYC).", "Together these used 20 vCPU-hours."]}}